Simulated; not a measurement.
{"material": "TaN on Si(111)", "family": "metallic compounds on silicon and germanium", "design": {"semiconductor": "Si", "face": "(111)", "contact": "TaN"}, "name": "TaN on Si(111)", "semiconductor": "Si", "semiconductor_face": "(111)", "contact": "TaN", "contact_structure": "rock salt", "contact_space_group": "Fm-3m", "spin": "none, so any magnetic order is left out", "terminating_element": null, "segregated_element": null, "method": "Periodic cells of alternating semiconductor and contact, each with two interfaces and its own orientation of the contact, which takes the strain. The learned potential PET-MAD chose each cell's endings and arrangement. Our DFT code then relaxed all but the semiconductor's middle in r²SCAN (PAW, 480 eV). A barrier joins r²SCAN's Fermi level to the bulk's HSE06 band edges through the electrostatic potential in that middle, with spin–orbit coupling in the valence edge. It and the interface energy are means of the cell's two interfaces. The interface energy is against the bulk semiconductor and a bulk supercell of the strained contact that is free to distort, at the chemical potentials given, which are in the middle of any range that is left free, and against the pure element for any added atoms. That supercell has the area in which the cell was searched, and is at least 8 Å thick. The interface energy with no reservoir has each cell at the potentials that favour it least, of those that the two crystals allow. A relaxation has settled once its forces are under 0.12 eV/Å and the next step promises under 0.03 eV, or once they are under 0.35 eV/Å and two steps have gained under 0.03 eV.", "check_against_measurements": {"summary": "This method failed its comparison with measurements on such contacts. Against published barriers of 12 compound contacts on Si and Ge, half of them sputtered nitrides and most with one reading, it was 0.30 eV off (root mean square). The difference between two contacts was 0.36 eV off, which is worse than the 0.26 eV of predicting none, and had the right sign in only 7 of 18 pairs that differ by 0.2 eV or more. Three of the nitrides, including the worst miss, had an amorphous layer at the interface, which the calculation lacks, but it fails without them too. SiGe and interface energies are unchecked. So these values are this method's, and aren't known to be a real contact's.", "properties": {}}, "notes": ["every interface is clean and at 0 K; the search lets the outer 3 to 4 Å of each crystal mix, which for a reactive metal can take up most or all of the contact, as that may be only 11 Å thick", "the search is short and can miss the lowest arrangement, and the barriers have no image lowering or band bending", "the k-mesh is shifted to leave out the zone's centre, so states at a band's very edge aren't sampled; a negative barrier means that the Fermi level lies in the band, and its size is rough", "VASP supplied the band edges' small steps from the k-mesh to the true extrema, and the spin–orbit shift"], "caution": "Some of these results are doubtful; see the notes after them.", "electron_barrier_eV": 0.62, "hole_barrier_eV": 0.5, "hse06_band_gap_eV": 1.12, "interface_energy_J_per_m2": 0.54, "interface_energy_with_no_reservoir_J_per_m2": 1.58, "values_are": "means over the cells", "cells_without_a_result": 0, "barrier_standard_error_eV": 0.14, "barrier_standard_error_is": "from these cells' scatter", "chemical_potentials_against_the_elements_eV": {"Si": 0.0, "Ta": -0.96, "N": -0.96}, "cells": [{"contact_face": "(111)", "contact_strains_percent": [-6.5, -6.5], "area_angstrom2": 51.3, "formula": "N35Si63Ta27", "electron_barrier_eV": 0.37, "hole_barrier_eV": 0.75, "interface_energy_J_per_m2": 0.04, "rough_electron_barriers_at_the_semiconductors_upper_and_lower_faces_from_the_field_in_its_middle_eV": [0.29, 0.45], "k_mesh": [4, 4, 1], "largest_force_eV_per_angstrom": 0.093, "relaxation_settled": true, "thickest_mixed_layer_angstrom": 0.0, "contact_atoms": 62, "contact_atoms_over_3.6_angstrom_from_the_semiconductors": 32, "structure_from_the_learned_potential": {"lattice_angstrom": [[7.693, 0.0, 0.0], [-3.846, 6.662, 0.0], [0.629, 0.591, 36.976]], "species": ["N", "N", "N", "N", "N", "N", "N", "Ta", "Ta", "Ta", "Ta", "Ta", "Ta", "Ta", "N", "N", "N", "N", "N", "N", "N", "Si", "Si", "Si", "Si", "Si", "Si", "Si", "Si", "Si", "Si", "Si", "Si", "Si", "Si", "Si", "Si", "Si", "Si", "Si", "Si", "Si", "Si", "Si", "Si", "Si", "Si", "Si", "Si", "Si", "Si", "Si", "Si", "Si", "Si", "Si", "Si", "Si", "Si", "Si", "Si", "Si", "Si", "Si", "Si", "Si", "Si", "Si", "Si", "Si", "Si", "Si", "Si", "Si", "Si", "Si", "Si", "Si", "Si", "Si", "Si", "Si", "Si", "Si", "N", "N", "N", "N", "N", "N", "N", "Ta", "Ta", "Ta", "Ta", "Ta", "Ta", "N", "N", "N", "N", "N", "N", "N", "Ta", "Ta", "Ta", "Ta", "Ta", "Ta", "Ta", "N", "N", "N", "N", "N", "N", "N", "Ta", "Ta", "Ta", "Ta", "Ta", "Ta", "Ta"], "cartesian_positions_angstrom": [[4.147, 5.954, -14.167], [-1.455, 3.93, -14.122], [3.119, 0.131, -14.144], [5.77, 1.111, -14.027], [1.342, 4.891, -14.293], [0.827, 2.061, -14.281], [3.611, 3.029, -14.381], [-0.127, 5.104, -12.89], [1.433, 0.667, -12.878], [4.456, 4.232, -12.881], [2.414, 6.054, -12.787], [-0.665, 2.387, -12.77], [4.03, 1.575, -12.776], [1.924, 3.337, -11.095], [0.737, 6.511, -11.585], [5.282, 2.791, -11.584], [-0.226, 0.719, -11.575], [2.577, 1.469, -11.16], [-0.006, 3.714, -11.176], [3.227, 4.835, -11.157], [-1.925, 5.569, -10.826], [3.305, 0.06, -10.446], [-1.586, 3.794, -10.457], [4.072, 6.17, -10.441], [1.942, 3.334, -8.383], [3.801, 0.024, -8.181], [-1.878, 3.39, -8.204], [3.852, 6.628, -8.179], [5.773, 1.136, -7.513], [3.826, 4.412, -7.447], [0.065, 4.44, -7.445], [1.89, 1.169, -7.445], [1.923, 1.11, -5.104], [0.0, 4.442, -5.104], [5.77, 1.11, -5.104], [3.846, 4.442, -5.104], [3.846, 2.221, -4.318], [1.923, 5.552, -4.318], [0.0, 2.221, -4.318], [-1.923, 5.552, -4.318], [3.846, 2.221, -1.963], [1.923, 5.552, -1.963], [0.0, 2.221, -1.963], [-1.923, 5.552, -1.963], [-1.923, 3.331, -1.178], [-3.846, 6.662, -1.178], [1.923, 3.331, -1.178], [0.0, 6.662, -1.178], [-1.923, 3.331, 1.178], [-3.846, 6.662, 1.178], [1.923, 3.331, 1.178], [0.0, 6.662, 1.178], [0.0, 4.442, 1.963], [1.923, 1.11, 1.963], [3.846, 4.442, 1.963], [5.77, 1.11, 1.963], [0.0, 4.442, 4.318], [1.923, 1.11, 4.318], [3.846, 4.442, 4.318], [5.77, 1.11, 4.318], [1.923, 5.552, 5.104], [3.846, 2.221, 5.104], [-1.923, 5.552, 5.104], [0.0, 2.221, 5.104], [3.834, 2.205, 7.448], [-1.948, 5.524, 7.464], [-0.006, 2.231, 7.466], [1.921, 5.535, 7.476], [-0.03, 6.645, 8.182], [-0.002, 0.014, 8.252], [1.936, 3.304, 8.277], [5.74, 3.302, 8.273], [-0.037, 6.589, 10.522], [0.02, 0.064, 10.611], [2.046, 3.238, 10.645], [5.759, 3.292, 10.655], [0.109, 4.344, 11.236], [5.699, 1.017, 11.38], [3.869, 4.536, 11.4], [1.974, 1.038, 11.549], [-1.124, 4.881, 13.05], [3.844, 5.146, 13.652], [5.408, 0.584, 13.678], [2.078, 1.007, 13.966], [2.181, 5.66, 14.328], [3.802, 0.74, 14.493], [-2.932, 6.438, 14.559], [4.195, 3.765, 14.658], [-0.761, 4.53, 14.693], [6.324, 1.655, 14.713], [1.551, 2.46, 14.738], [-0.082, 2.9, 15.759], [2.481, 3.928, 15.887], [0.429, 5.758, 15.913], [4.661, 2.2, 15.923], [7.018, 0.097, 16.028], [-2.352, 4.942, 16.054], [5.268, 0.52, 17.187], [-1.764, 3.267, 17.25], [3.084, 2.374, 17.242], [-1.212, 6.253, 17.17], [0.331, 1.396, 17.351], [0.858, 4.162, 17.352], [3.627, 5.161, 17.372], [1.522, 2.582, 18.582], [6.306, 1.686, 18.638], [3.64, 0.752, 18.582], [-0.806, 4.618, 18.619], [4.265, 3.6, 18.641], [-2.837, 6.434, 18.595], [1.945, 5.569, 18.579], [1.997, 1.052, 20.069], [6.972, 0.096, 19.926], [0.362, 5.842, 20.052], [-0.151, 2.959, 19.891], [4.698, 2.061, 20.074], [-2.39, 4.873, 20.148], [2.554, 3.947, 20.055], [0.833, 4.21, 21.444], [-1.723, 3.218, 21.412], [3.087, 2.28, 21.488], [-1.24, 6.15, 21.485], [3.617, 5.288, 21.467], [0.273, 1.375, 21.409], [5.358, 0.502, 21.403]]}, "structure_relaxed_in_r2scan": {"lattice_angstrom": [[7.693, 0.0, 0.0], [-3.846, 6.662, 0.0], [0.601, 0.608, 37.02]], "species": ["N", "N", "N", "N", "N", "N", "N", "Ta", "Ta", "Ta", "Ta", "Ta", "Ta", "Ta", "N", "N", "N", "N", "N", "N", "N", "Si", "Si", "Si", "Si", "Si", "Si", "Si", "Si", "Si", "Si", "Si", "Si", "Si", "Si", "Si", "Si", "Si", "Si", "Si", "Si", "Si", "Si", "Si", "Si", "Si", "Si", "Si", "Si", "Si", "Si", "Si", "Si", "Si", "Si", "Si", "Si", "Si", "Si", "Si", "Si", "Si", "Si", "Si", "Si", "Si", "Si", "Si", "Si", "Si", "Si", "Si", "Si", "Si", "Si", "Si", "Si", "Si", "Si", "Si", "Si", "Si", "Si", "Si", "N", "N", "N", "N", "N", "N", "N", "Ta", "Ta", "Ta", "Ta", "Ta", "Ta", "N", "N", "N", "N", "N", "N", "N", "Ta", "Ta", "Ta", "Ta", "Ta", "Ta", "Ta", "N", "N", "N", "N", "N", "N", "N", "Ta", "Ta", "Ta", "Ta", "Ta", "Ta", "Ta"], "cartesian_positions_angstrom": [[4.193, 5.98, -14.248], [-1.466, 3.956, -13.995], [3.114, 0.131, -14.175], [5.736, 1.161, -14.035], [1.369, 4.893, -14.345], [0.779, 2.016, -14.337], [3.618, 3.06, -14.374], [-0.069, 5.108, -12.939], [1.482, 0.715, -12.848], [4.385, 4.269, -12.93], [2.444, 6.116, -12.838], [-0.61, 2.382, -12.763], [3.947, 1.602, -12.764], [1.929, 3.34, -11.206], [0.728, 6.533, -11.635], [5.258, 2.828, -11.643], [-0.241, 0.754, -11.555], [2.562, 1.456, -11.084], [-0.054, 3.775, -11.219], [3.225, 4.858, -11.19], [-1.939, 5.586, -10.865], [3.319, 0.049, -10.457], [-1.633, 3.811, -10.492], [4.061, 6.185, -10.454], [1.925, 3.318, -8.443], [3.823, -0.005, -8.18], [-1.886, 3.368, -8.203], [3.862, 6.61, -8.172], [5.777, 1.116, -7.502], [3.807, 4.38, -7.45], [0.071, 4.421, -7.446], [1.909, 1.158, -7.454], [1.923, 1.11, -5.104], [0.0, 4.442, -5.104], [5.77, 1.11, -5.104], [3.846, 4.442, -5.104], [3.846, 2.221, -4.318], [1.923, 5.552, -4.318], [0.0, 2.221, -4.318], [-1.923, 5.552, -4.318], [3.846, 2.221, -1.963], [1.923, 5.552, -1.963], [0.0, 2.221, -1.963], [-1.923, 5.552, -1.963], [-1.923, 3.331, -1.178], [-3.846, 6.662, -1.178], [1.923, 3.331, -1.178], [0.0, 6.662, -1.178], [-1.923, 3.331, 1.178], [-3.846, 6.662, 1.178], [1.923, 3.331, 1.178], [0.0, 6.662, 1.178], [0.0, 4.442, 1.963], [1.923, 1.11, 1.963], [3.846, 4.442, 1.963], [5.77, 1.11, 1.963], [0.0, 4.442, 4.318], [1.923, 1.11, 4.318], [3.846, 4.442, 4.318], [5.77, 1.11, 4.318], [1.923, 5.552, 5.104], [3.846, 2.221, 5.104], [-1.923, 5.552, 5.104], [0.0, 2.221, 5.104], [3.834, 2.198, 7.447], [-1.946, 5.528, 7.46], [0.004, 2.236, 7.458], [1.932, 5.545, 7.478], [-0.024, 6.64, 8.217], [0.005, 0.03, 8.249], [1.938, 3.316, 8.268], [5.745, 3.3, 8.25], [-0.052, 6.589, 10.558], [0.023, 0.061, 10.607], [2.007, 3.264, 10.636], [5.731, 3.295, 10.617], [0.065, 4.344, 11.3], [5.699, 1.038, 11.377], [3.849, 4.523, 11.382], [1.969, 1.074, 11.54], [-1.199, 4.675, 13.176], [3.941, 5.119, 13.631], [5.458, 0.617, 13.695], [2.117, 1.029, 13.956], [2.248, 5.706, 14.277], [3.831, 0.732, 14.448], [-2.882, 6.45, 14.532], [4.254, 3.742, 14.668], [-0.743, 4.539, 14.82], [6.338, 1.699, 14.748], [1.606, 2.487, 14.736], [0.022, 2.829, 15.735], [2.548, 4.076, 15.931], [0.498, 5.797, 15.901], [4.616, 2.205, 15.967], [7.034, 0.064, 16.018], [-2.43, 5.022, 16.129], [5.268, 0.513, 17.22], [-1.817, 3.31, 17.21], [3.049, 2.384, 17.204], [-1.192, 6.249, 17.167], [0.265, 1.453, 17.368], [0.782, 4.148, 17.267], [3.6, 5.241, 17.537], [1.559, 2.629, 18.616], [6.241, 1.736, 18.659], [3.58, 0.783, 18.633], [-0.87, 4.624, 18.652], [4.195, 3.566, 18.688], [-2.81, 6.554, 18.662], [1.818, 5.523, 18.619], [2.004, 1.088, 20.194], [6.923, 0.091, 19.872], [0.328, 5.867, 20.084], [-0.17, 2.988, 19.89], [4.671, 2.115, 20.166], [-2.455, 4.929, 20.143], [2.508, 3.978, 20.126], [0.809, 4.233, 21.479], [-1.721, 3.322, 21.463], [3.084, 2.357, 21.586], [-1.212, 6.093, 21.533], [3.593, 5.318, 21.465], [0.194, 1.407, 21.361], [5.377, 0.53, 21.398]]}}, {"contact_face": "(110)", "contact_strains_percent": [-0.5, -5.8], "area_angstrom2": 102.5, "formula": "N66Si124Ta54", "electron_barrier_eV": 0.65, "hole_barrier_eV": 0.47, "interface_energy_J_per_m2": 0.74, "rough_electron_barriers_at_the_semiconductors_upper_and_lower_faces_from_the_field_in_its_middle_eV": [0.89, 0.4], "k_mesh": [4, 4, 1], "largest_force_eV_per_angstrom": 0.172, "relaxation_settled": true, "thickest_mixed_layer_angstrom": 0.7, "contact_atoms": 120, "contact_atoms_over_3.6_angstrom_from_the_semiconductors": 73, "structure_from_the_learned_potential": {"lattice_angstrom": [[-1.923, 9.993, 0.0], [-9.616, -3.331, 0.0], [4.303, 3.283, 36.932]], "species": ["Ta", "Ta", "Ta", "Ta", "N", "Ta", "Ta", "Ta", "N", "N", "N", "N", "N", "Ta", "N", "N", "N", "N", "N", "N", "N", "Ta", "Ta", "Ta", "N", "N", "N", "Ta", "Ta", "Ta", "Ta", "Ta", "N", "N", "Ta", "N", "N", "N", "N", "N", "Ta", "N", "Ta", "Si", "Si", "Si", "Si", "Si", "N", "Si", "Si", "Si", "Si", "Si", "Si", "Si", "Si", "Si", "Si", "Si", "Si", "Si", "Si", "Si", "Si", "Si", "Si", "Si", "Si", "Si", "Si", "Si", "Si", "Si", "Si", "Si", "Si", "Si", "Si", "Si", "Si", "Si", "Si", "Si", "Si", "Si", "Si", "Si", "Si", "Si", "Si", "Si", "Si", "Si", "Si", "Si", "Si", "Si", "Si", "Si", "Si", "Si", "Si", "Si", "Si", "Si", "Si", "Si", "Si", "Si", "Si", "Si", "Si", "Si", "Si", "Si", "Si", "Si", "Si", "Si", "Si", "Si", "Si", "Si", "Si", "Si", "Si", "Si", "Si", "Si", "Si", "Si", "Si", "Si", "Si", "Si", "Si", "Si", "Si", "Si", "Si", "Si", "Si", "Si", "Si", "Si", "Si", "Si", "Si", "Si", "Si", "Si", "Si", "Si", "Si", "Si", "Si", "Si", "Si", "Si", "N", "Si", "Si", "Si", "Si", "Si", "Si", "Si", "Si", "N", "N", "Ta", "N", "N", "Ta", "Ta", "N", "N", "N", "N", "Ta", "Ta", "Ta", "N", "Ta", "Ta", "N", "N", "Ta", "Ta", "Ta", "N", "N", "N", "N", "N", "N", "N", "N", "N", "N", "N", "Ta", "Ta", "N", "Ta", "Ta", "Ta", "N", "Ta", "Ta", "Ta", "N", "N", "N", "N", "N", "N", "N", "N", "Ta", "Ta", "Ta", "Ta", "Ta", "Ta", "Ta", "Ta", "N", "N", "N", "N", "N", "N", "N", "N", "Ta", "Ta", "Ta", "Ta", "Ta", "Ta", "Ta", "Ta"], "cartesian_positions_angstrom": [[-9.282, -2.8, -16.512], [-8.591, -0.004, -16.468], [-7.111, 5.912, -16.504], [-3.072, 4.658, -16.419], [-9.877, 3.686, -16.507], [-7.889, 2.817, -16.356], [-4.534, -1.267, -16.443], [-3.799, 1.831, -16.381], [-1.043, 3.911, -16.274], [-9.177, 6.495, -16.318], [-1.754, 1.131, -16.292], [-4.37, 8.216, -16.445], [-6.557, -0.628, -16.229], [-2.375, 7.407, -16.285], [-5.837, 2.428, -16.245], [-5.116, 5.244, -16.14], [-7.514, 4.415, -15.032], [-8.236, 1.407, -14.841], [-4.133, 0.269, -14.967], [-1.979, 9.078, -14.961], [-6.771, 7.277, -14.854], [-2.202, -0.419, -14.752], [-9.567, 4.936, -14.777], [-10.263, 2.178, -14.835], [-8.931, -1.474, -14.811], [-3.471, 3.243, -14.762], [-2.726, 6.036, -14.678], [-6.104, 0.833, -14.673], [-6.739, -2.071, -14.648], [-1.445, 2.556, -14.588], [-5.587, 3.785, -14.488], [-4.759, 6.811, -14.597], [-9.78, 3.571, -13.438], [-1.708, 0.99, -13.431], [-8.63, -0.012, -13.301], [-9.303, 6.393, -13.315], [-6.089, 2.34, -13.255], [-4.335, 8.254, -13.237], [-6.373, -0.663, -13.189], [-0.931, 4.097, -13.218], [-2.876, 4.652, -13.156], [-5.134, 5.29, -13.135], [-9.399, -2.802, -13.14], [-9.123, 3.454, -11.866], [-7.05, 2.332, -11.777], [-3.924, 8.777, -11.621], [-9.247, 5.809, -11.628], [-5.665, -0.829, -11.557], [-2.56, 5.864, -11.467], [-5.644, 5.574, -11.454], [-3.491, 2.634, -11.362], [-9.317, -1.195, -11.057], [-3.671, 0.284, -10.83], [-7.461, 6.922, -10.709], [-11.376, 6.456, -10.647], [-3.817, 6.686, -10.59], [-10.655, 2.278, -10.6], [-7.479, 0.22, -10.585], [-5.504, 3.463, -10.436], [-1.513, 3.319, -10.261], [-3.835, 0.022, -8.4], [-9.811, 3.226, -8.396], [-7.671, 6.687, -8.34], [-11.511, 6.622, -8.27], [-3.845, 6.668, -8.238], [-7.672, 0.091, -8.228], [-5.807, 3.371, -8.157], [-1.898, 3.281, -8.018], [-7.816, 4.431, -7.554], [-7.668, -2.184, -7.524], [-5.777, 7.798, -7.496], [-5.719, 1.132, -7.461], [-1.926, 1.036, -7.458], [-1.94, 7.757, -7.435], [-3.854, 4.453, -7.424], [-9.609, 1.125, -7.397], [-7.693, -2.221, -5.104], [-9.616, 1.11, -5.104], [-5.77, 7.773, -5.104], [-5.77, 1.11, -5.104], [-7.693, 4.442, -5.104], [-1.923, 7.773, -5.104], [-1.923, 1.11, -5.104], [-3.846, 4.442, -5.104], [-5.77, -1.11, -4.318], [-7.693, 2.221, -4.318], [-3.846, 8.883, -4.318], [-3.846, 2.221, -4.318], [-5.77, 5.552, -4.318], [-9.616, 5.552, -4.318], [-9.616, -1.11, -4.318], [-1.923, 5.552, -4.318], [-5.77, -1.11, -1.963], [-7.693, 2.221, -1.963], [-3.846, 8.883, -1.963], [-3.846, 2.221, -1.963], [-5.77, 5.552, -1.963], [-9.616, 5.552, -1.963], [-9.616, -1.11, -1.963], [-1.923, 5.552, -1.963], [-3.846, 0.0, -1.178], [-5.77, 3.331, -1.178], [-1.923, 9.993, -1.178], [-1.923, 3.331, -1.178], [-3.846, 6.662, -1.178], [-7.693, 6.662, -1.178], [-7.693, 0.0, -1.178], [-9.616, 3.331, -1.178], [-3.846, 0.0, 1.178], [-5.77, 3.331, 1.178], [-1.923, 9.993, 1.178], [-1.923, 3.331, 1.178], [-3.846, 6.662, 1.178], [-7.693, 6.662, 1.178], [-7.693, 0.0, 1.178], [-9.616, 3.331, 1.178], [-1.923, 1.11, 1.963], [-3.846, 4.442, 1.963], [-7.693, -2.221, 1.963], [-9.616, 1.11, 1.963], [-1.923, 7.773, 1.963], [-5.77, 7.773, 1.963], [-5.77, 1.11, 1.963], [-7.693, 4.442, 1.963], [-1.923, 1.11, 4.318], [-3.846, 4.442, 4.318], [-7.693, -2.221, 4.318], [-9.616, 1.11, 4.318], [-1.923, 7.773, 4.318], [-5.77, 7.773, 4.318], [-5.77, 1.11, 4.318], [-7.693, 4.442, 4.318], [-9.616, -1.11, 5.104], [-1.923, 5.552, 5.104], [-5.77, -1.11, 5.104], [-7.693, 2.221, 5.104], [-9.616, 5.552, 5.104], [-3.846, 8.883, 5.104], [-3.846, 2.221, 5.104], [-5.77, 5.552, 5.104], [-5.749, 5.525, 7.339], [-3.796, 8.964, 7.443], [-3.9, 2.178, 7.47], [-1.834, 5.527, 7.477], [-5.828, -1.042, 7.49], [-9.58, -1.1, 7.504], [-7.74, 2.214, 7.52], [-9.635, 5.504, 7.557], [-3.803, 6.679, 7.903], [-7.651, 6.674, 8.017], [-1.957, 3.268, 8.179], [-5.818, 3.359, 8.227], [-3.841, -0.051, 8.272], [-9.575, -3.269, 8.438], [-7.774, 0.064, 8.523], [-9.595, 3.289, 8.534], [-6.822, 6.35, 10.163], [-3.958, 6.819, 10.15], [-2.284, 2.971, 10.441], [-6.17, 4.023, 10.452], [-5.531, 7.528, 10.509], [-3.804, -0.648, 10.588], [-11.134, 6.57, 10.88], [-3.96, 4.617, 10.939], [-8.028, 0.638, 11.055], [-9.78, 2.789, 11.07], [-8.792, 6.954, 11.24], [-2.069, 7.64, 11.214], [-6.096, -0.766, 11.281], [-9.138, 0.108, 12.407], [-0.432, 0.562, 12.351], [-2.669, 1.257, 12.47], [-4.627, 1.896, 12.495], [-8.724, 3.296, 12.475], [-1.614, 4.213, 12.545], [-6.577, 2.529, 12.624], [-3.753, 4.849, 12.672], [-8.251, 6.255, 12.755], [-2.931, 7.73, 12.727], [-5.435, -0.991, 12.874], [-9.614, -1.272, 13.832], [-8.43, 4.677, 13.887], [-3.561, 6.351, 13.983], [-2.089, 2.78, 13.97], [-2.759, 9.267, 13.983], [-8.984, 1.676, 13.965], [-6.302, 4.03, 13.976], [-2.856, -0.14, 14.196], [-4.218, 3.348, 14.105], [-4.918, 0.503, 14.078], [-7.557, 7.548, 14.136], [-6.954, 1.087, 14.252], [-1.438, 5.636, 14.173], [-5.537, 6.902, 14.272], [-10.36, 5.251, 14.418], [-7.714, -1.849, 14.35], [-9.358, 0.204, 15.49], [-8.658, 3.134, 15.535], [-0.474, 0.647, 15.725], [-3.827, 4.892, 15.579], [-3.103, 7.763, 15.599], [-7.941, 6.024, 15.726], [-5.934, 5.316, 15.662], [-2.455, 1.444, 15.632], [-5.263, -0.958, 15.661], [-5.146, 8.345, 15.821], [-10.709, 3.675, 15.767], [-1.782, 4.182, 15.751], [-4.579, 1.812, 15.784], [-7.352, -0.406, 15.84], [-6.6, 2.628, 15.72], [-9.957, 6.743, 15.835], [-6.284, 3.986, 17.467], [-10.401, 5.202, 17.389], [-1.502, 5.591, 17.532], [-5.598, 6.787, 17.408], [-7.739, -1.873, 17.543], [-2.88, 0.039, 17.25], [-6.977, 1.194, 17.329], [-2.178, 2.778, 17.477], [-9.737, -1.122, 17.192], [-4.217, 3.418, 17.123], [-4.993, 0.311, 17.366], [-9.077, 1.673, 17.142], [-3.512, 6.295, 17.196], [-8.361, 4.515, 17.207], [-2.869, 9.072, 17.321], [-7.597, 7.594, 17.261], [-7.972, 6.036, 18.774], [-0.499, 0.69, 18.714], [-3.166, 7.564, 18.946], [-5.32, -1.175, 19.045], [-9.371, 0.271, 18.91], [-4.569, 1.952, 18.698], [-8.669, 3.094, 18.823], [-3.887, 4.775, 18.804], [-1.838, 4.15, 19.161], [-5.949, 5.359, 19.108], [-6.626, 2.475, 19.044], [-10.679, 3.834, 19.071], [-5.14, 8.465, 18.85], [-10.042, 6.584, 19.096], [-2.557, 1.258, 19.056], [-7.284, -0.291, 18.918]]}, "structure_relaxed_in_r2scan": {"lattice_angstrom": [[-1.923, 9.993, 0.0], [-9.616, -3.331, 0.0], [4.374, 3.217, 36.967]], "species": ["Ta", "Ta", "Ta", "Ta", "N", "Ta", "Ta", "Ta", "N", "N", "N", "N", "N", "Ta", "N", "N", "N", "N", "N", "N", "N", "Ta", "Ta", "Ta", "N", "N", "N", "Ta", "Ta", "Ta", "Ta", "Ta", "N", "N", "Ta", "N", "N", "N", "N", "N", "Ta", "N", "Ta", "Si", "Si", "Si", "Si", "Si", "N", "Si", "Si", "Si", "Si", "Si", "Si", "Si", "Si", "Si", "Si", "Si", "Si", "Si", "Si", "Si", "Si", "Si", "Si", "Si", "Si", "Si", "Si", "Si", "Si", "Si", "Si", "Si", "Si", "Si", "Si", "Si", "Si", "Si", "Si", "Si", "Si", "Si", "Si", "Si", "Si", "Si", "Si", "Si", "Si", "Si", "Si", "Si", "Si", "Si", "Si", "Si", "Si", "Si", "Si", "Si", "Si", "Si", "Si", "Si", "Si", "Si", "Si", "Si", "Si", "Si", "Si", "Si", "Si", "Si", "Si", "Si", "Si", "Si", "Si", "Si", "Si", "Si", "Si", "Si", "Si", "Si", "Si", "Si", "Si", "Si", "Si", "Si", "Si", "Si", "Si", "Si", "Si", "Si", "Si", "Si", "Si", "Si", "Si", "Si", "Si", "Si", "Si", "Si", "Si", "Si", "Si", "Si", "Si", "Si", "Si", "Si", "N", "Si", "Si", "Si", "Si", "Si", "Si", "Si", "Si", "N", "N", "Ta", "N", "N", "Ta", "Ta", "N", "N", "N", "N", "Ta", "Ta", "Ta", "N", "Ta", "Ta", "N", "N", "Ta", "Ta", "Ta", "N", "N", "N", "N", "N", "N", "N", "N", "N", "N", "N", "Ta", "Ta", "N", "Ta", "Ta", "Ta", "N", "Ta", "Ta", "Ta", "N", "N", "N", "N", "N", "N", "N", "N", "Ta", "Ta", "Ta", "Ta", "Ta", "Ta", "Ta", "Ta", "N", "N", "N", "N", "N", "N", "N", "N", "Ta", "Ta", "Ta", "Ta", "Ta", "Ta", "Ta", "Ta"], "cartesian_positions_angstrom": [[-9.257, -2.815, -16.533], [-8.682, 0.018, -16.531], [-7.096, 5.892, -16.492], [-3.173, 4.63, -16.469], [-9.902, 3.692, -16.505], [-7.944, 2.814, -16.274], [-4.512, -1.28, -16.402], [-3.836, 1.892, -16.385], [-1.133, 3.897, -16.248], [-9.151, 6.497, -16.276], [-1.757, 1.134, -16.302], [-4.363, 8.145, -16.5], [-6.611, -0.66, -16.3], [-2.39, 7.415, -16.233], [-5.879, 2.517, -16.222], [-5.132, 5.261, -16.125], [-7.526, 4.428, -14.977], [-8.264, 1.362, -14.813], [-4.14, 0.306, -14.938], [-1.994, 9.076, -14.949], [-6.812, 7.234, -14.796], [-2.245, -0.444, -14.831], [-9.607, 4.926, -14.806], [-10.274, 2.193, -14.825], [-8.966, -1.458, -14.834], [-3.516, 3.308, -14.741], [-2.774, 6.047, -14.732], [-6.07, 0.842, -14.784], [-6.708, -2.023, -14.63], [-1.511, 2.531, -14.554], [-5.657, 3.744, -14.442], [-4.828, 6.901, -14.594], [-9.811, 3.558, -13.431], [-1.722, 1.01, -13.402], [-8.742, -0.029, -13.25], [-9.354, 6.438, -13.322], [-6.139, 2.319, -13.247], [-4.331, 8.276, -13.238], [-6.418, -0.642, -13.212], [-0.99, 4.102, -13.174], [-2.899, 4.69, -13.158], [-5.137, 5.296, -13.144], [-9.434, -2.798, -13.13], [-9.123, 3.476, -11.861], [-7.055, 2.325, -11.744], [-3.922, 8.822, -11.627], [-9.252, 5.836, -11.647], [-5.682, -0.804, -11.58], [-2.563, 5.865, -11.435], [-5.653, 5.588, -11.455], [-3.495, 2.651, -11.378], [-9.341, -1.205, -11.007], [-3.688, 0.309, -10.853], [-7.469, 6.943, -10.731], [-11.392, 6.449, -10.643], [-3.828, 6.723, -10.592], [-10.643, 2.289, -10.576], [-7.497, 0.202, -10.59], [-5.489, 3.472, -10.431], [-1.539, 3.326, -10.231], [-3.857, 0.016, -8.418], [-9.823, 3.222, -8.375], [-7.671, 6.692, -8.35], [-11.522, 6.609, -8.267], [-3.853, 6.676, -8.238], [-7.688, 0.087, -8.237], [-5.811, 3.369, -8.156], [-1.915, 3.277, -7.996], [-7.823, 4.431, -7.566], [-7.676, -2.192, -7.531], [-5.783, 7.799, -7.495], [-5.733, 1.125, -7.464], [-1.944, 1.023, -7.462], [-1.951, 7.754, -7.425], [-3.867, 4.464, -7.42], [-9.62, 1.116, -7.388], [-7.693, -2.221, -5.104], [-9.616, 1.11, -5.104], [-5.77, 7.773, -5.104], [-5.77, 1.11, -5.104], [-7.693, 4.442, -5.104], [-1.923, 7.773, -5.104], [-1.923, 1.11, -5.104], [-3.846, 4.442, -5.104], [-5.77, -1.11, -4.318], [-7.693, 2.221, -4.318], [-3.846, 8.883, -4.318], [-3.846, 2.221, -4.318], [-5.77, 5.552, -4.318], [-9.616, 5.552, -4.318], [-9.616, -1.11, -4.318], [-1.923, 5.552, -4.318], [-5.77, -1.11, -1.963], [-7.693, 2.221, -1.963], [-3.846, 8.883, -1.963], [-3.846, 2.221, -1.963], [-5.77, 5.552, -1.963], [-9.616, 5.552, -1.963], [-9.616, -1.11, -1.963], [-1.923, 5.552, -1.963], [-3.846, 0.0, -1.178], [-5.77, 3.331, -1.178], [-1.923, 9.993, -1.178], [-1.923, 3.331, -1.178], [-3.846, 6.662, -1.178], [-7.693, 6.662, -1.178], [-7.693, 0.0, -1.178], [-9.616, 3.331, -1.178], [-3.846, 0.0, 1.178], [-5.77, 3.331, 1.178], [-1.923, 9.993, 1.178], [-1.923, 3.331, 1.178], [-3.846, 6.662, 1.178], [-7.693, 6.662, 1.178], [-7.693, 0.0, 1.178], [-9.616, 3.331, 1.178], [-1.923, 1.11, 1.963], [-3.846, 4.442, 1.963], [-7.693, -2.221, 1.963], [-9.616, 1.11, 1.963], [-1.923, 7.773, 1.963], [-5.77, 7.773, 1.963], [-5.77, 1.11, 1.963], [-7.693, 4.442, 1.963], [-1.923, 1.11, 4.318], [-3.846, 4.442, 4.318], [-7.693, -2.221, 4.318], [-9.616, 1.11, 4.318], [-1.923, 7.773, 4.318], [-5.77, 7.773, 4.318], [-5.77, 1.11, 4.318], [-7.693, 4.442, 4.318], [-9.616, -1.11, 5.104], [-1.923, 5.552, 5.104], [-5.77, -1.11, 5.104], [-7.693, 2.221, 5.104], [-9.616, 5.552, 5.104], [-3.846, 8.883, 5.104], [-3.846, 2.221, 5.104], [-5.77, 5.552, 5.104], [-5.737, 5.522, 7.332], [-3.794, 8.956, 7.441], [-3.892, 2.176, 7.478], [-1.823, 5.532, 7.478], [-5.817, -1.061, 7.486], [-9.582, -1.105, 7.512], [-7.731, 2.232, 7.502], [-9.632, 5.502, 7.562], [-3.796, 6.671, 7.92], [-7.636, 6.66, 8.015], [-1.955, 3.278, 8.171], [-5.808, 3.365, 8.233], [-3.842, -0.06, 8.267], [-9.584, -3.28, 8.445], [-7.75, 0.066, 8.462], [-9.582, 3.294, 8.525], [-6.873, 6.364, 10.17], [-3.991, 6.794, 10.161], [-2.308, 3.091, 10.445], [-6.222, 4.044, 10.46], [-5.554, 7.521, 10.55], [-3.847, -0.659, 10.571], [-11.157, 6.515, 10.914], [-4.015, 4.626, 10.947], [-8.027, 0.644, 10.954], [-9.712, 2.719, 11.086], [-8.826, 6.959, 11.266], [-2.076, 7.555, 11.236], [-6.125, -0.773, 11.277], [-9.092, 0.044, 12.293], [-0.475, 0.522, 12.416], [-2.81, 1.206, 12.489], [-4.668, 1.832, 12.374], [-8.723, 3.294, 12.504], [-1.663, 4.222, 12.622], [-6.538, 2.501, 12.657], [-3.773, 4.81, 12.698], [-8.286, 6.262, 12.791], [-2.972, 7.662, 12.753], [-5.514, -0.982, 12.897], [-9.508, -1.218, 13.69], [-8.486, 4.708, 13.856], [-3.683, 6.338, 14.037], [-1.986, 2.683, 13.934], [-2.751, 9.176, 13.979], [-9.099, 1.646, 13.89], [-6.352, 3.993, 14.054], [-2.844, -0.173, 14.17], [-4.236, 3.268, 14.04], [-4.955, 0.5, 14.108], [-7.555, 7.58, 14.199], [-7.021, 1.111, 14.264], [-1.522, 5.635, 14.207], [-5.602, 6.882, 14.266], [-10.402, 5.193, 14.404], [-7.756, -1.892, 14.389], [-9.419, 0.148, 15.452], [-8.737, 3.073, 15.659], [-0.525, 0.634, 15.71], [-3.911, 4.839, 15.592], [-3.141, 7.756, 15.6], [-8.017, 5.998, 15.633], [-6.035, 5.282, 15.722], [-2.526, 1.438, 15.655], [-5.304, -0.929, 15.735], [-5.163, 8.364, 15.792], [-10.788, 3.598, 15.768], [-1.818, 4.118, 15.791], [-4.666, 1.844, 15.824], [-7.421, -0.423, 15.868], [-6.655, 2.64, 15.766], [-10.007, 6.692, 15.896], [-6.205, 3.966, 17.524], [-10.373, 5.102, 17.364], [-1.49, 5.532, 17.557], [-5.58, 6.822, 17.342], [-7.828, -1.896, 17.555], [-2.97, -0.025, 17.232], [-7.076, 1.18, 17.331], [-2.2, 2.727, 17.542], [-9.805, -1.14, 17.232], [-4.163, 3.393, 17.185], [-5.117, 0.336, 17.446], [-9.136, 1.512, 17.21], [-3.453, 6.284, 17.216], [-8.232, 4.585, 17.238], [-2.891, 9.056, 17.316], [-7.684, 7.507, 17.26], [-7.936, 6.033, 18.89], [-0.538, 0.658, 18.796], [-3.17, 7.524, 19.017], [-5.297, -1.246, 19.038], [-9.404, 0.21, 19.021], [-4.597, 1.928, 18.729], [-8.677, 3.059, 18.76], [-3.874, 4.795, 18.854], [-1.855, 4.16, 19.267], [-5.92, 5.293, 19.2], [-6.661, 2.396, 19.062], [-10.674, 3.812, 19.088], [-5.11, 8.437, 18.888], [-10.079, 6.493, 19.06], [-2.64, 1.106, 19.039], [-7.28, -0.359, 18.95]]}}, {"contact_face": "(111)", "contact_strains_percent": [-5.5, -5.5], "area_angstrom2": 89.7, "formula": "N60Si112Ta48", "electron_barrier_eV": 0.84, "hole_barrier_eV": 0.28, "interface_energy_J_per_m2": 0.83, "k_mesh": [4, 4, 1], "largest_force_eV_per_angstrom": 0.268, "relaxation_settled": false, "thickest_mixed_layer_angstrom": 0.0, "contact_atoms": 108, "contact_atoms_over_3.6_angstrom_from_the_semiconductors": 60, "structure_from_the_learned_potential": {"lattice_angstrom": [[-1.923, 9.993, 0.0], [-7.693, -6.662, 0.0], [0.242, 4.947, 37.242]], "species": ["N", "N", "N", "N", "N", "N", "N", "N", "N", "N", "N", "N", "Ta", "Ta", "Ta", "Ta", "Ta", "Ta", "Ta", "Ta", "Ta", "Ta", "Ta", "Ta", "N", "N", "N", "N", "N", "N", "N", "N", "N", "N", "N", "N", "Si", "Si", "Si", "Si", "Si", "Si", "Si", "Si", "Si", "Si", "Si", "Si", "Si", "Si", "Si", "Si", "Si", "Si", "Si", "Si", "Si", "Si", "Si", "Si", "Si", "Si", "Si", "Si", "Si", "Si", "Si", "Si", "Si", "Si", "Si", "Si", "Si", "Si", "Si", "Si", "Si", "Si", "Si", "Si", "Si", "Si", "Si", "Si", "Si", "Si", "Si", "Si", "Si", "Si", "Si", "Si", "Si", "Si", "Si", "Si", "Si", "Si", "Si", "Si", "Si", "Si", "Si", "Si", "Si", "Si", "Si", "Si", "Si", "Si", "Si", "Si", "Si", "Si", "Si", "Si", "Si", "Si", "Si", "Si", "Si", "Si", "Si", "Si", "Si", "Si", "Si", "Si", "Si", "Si", "Si", "Si", "Si", "Si", "Si", "Si", "Si", "Si", "Si", "Si", "Si", "Si", "Si", "Si", "Si", "Si", "Si", "Si", "N", "N", "N", "N", "N", "N", "N", "N", "N", "N", "N", "N", "Ta", "Ta", "Ta", "Ta", "Ta", "Ta", "Ta", "Ta", "Ta", "Ta", "Ta", "Ta", "N", "N", "N", "N", "N", "N", "N", "N", "N", "N", "N", "N", "Ta", "Ta", "Ta", "Ta", "Ta", "Ta", "Ta", "Ta", "Ta", "Ta", "Ta", "Ta", "N", "N", "N", "N", "N", "N", "N", "N", "N", "N", "N", "N", "Ta", "Ta", "Ta", "Ta", "Ta", "Ta", "Ta", "Ta", "Ta", "Ta", "Ta", "Ta"], "cartesian_positions_angstrom": [[-8.012, 0.503, -15.893], [-3.175, 6.715, -15.959], [-2.225, 9.476, -15.826], [-3.185, -1.059, -15.967], [-6.96, 3.369, -15.969], [-1.259, 4.411, -15.978], [-2.283, 1.631, -15.818], [-5.088, 1.184, -15.934], [-4.115, 3.87, -15.759], [-6.992, -4.436, -15.907], [-6.111, -1.635, -15.789], [-6.041, 6.128, -15.813], [-1.612, 6.088, -14.538], [-8.262, 2.215, -14.58], [-3.509, 8.364, -14.52], [-7.43, -2.812, -14.455], [-0.713, 1.079, -14.439], [-4.48, -2.122, -14.476], [-7.284, 4.97, -14.452], [-4.368, 5.532, -14.452], [-6.38, 0.112, -14.47], [-3.578, 0.586, -14.364], [-2.53, 3.284, -14.35], [-5.399, 2.773, -14.354], [-1.896, 7.781, -13.555], [-7.68, -1.124, -13.524], [-8.615, 3.902, -13.534], [-4.804, 7.245, -13.514], [-5.748, -3.326, -13.528], [-5.734, 4.634, -13.142], [-0.78, 2.686, -13.101], [-4.962, -0.64, -13.119], [-2.739, 5.051, -13.128], [-6.831, 1.764, -13.136], [-1.929, -0.122, -13.14], [-3.83, 2.231, -13.031], [-7.849, -4.302, -11.443], [-5.777, 5.33, -11.466], [-5.551, -1.022, -11.461], [-2.157, 5.456, -11.474], [-1.872, -0.831, -11.479], [-7.473, 2.054, -11.484], [-5.749, -3.329, -10.829], [-3.83, 2.226, -11.275], [-3.945, 6.779, -10.743], [-9.447, 3.376, -10.74], [-7.72, -0.155, -10.747], [-1.989, 3.364, -10.42], [-3.77, 0.06, -10.427], [-5.744, 3.247, -10.43], [-5.761, -3.33, -8.388], [-3.86, 6.698, -8.344], [-7.706, -0.031, -8.347], [-9.57, 3.33, -8.343], [-1.929, 3.345, -8.119], [-3.824, 0.006, -8.124], [-5.768, 3.317, -8.127], [-1.917, 7.772, -7.506], [-7.699, 4.469, -7.471], [-3.857, -2.244, -7.469], [-7.655, -2.22, -7.471], [-3.853, 4.491, -7.443], [-1.869, 1.097, -7.441], [-5.799, 1.078, -7.445], [-7.693, -2.221, -5.104], [-1.923, 7.773, -5.104], [-5.77, 1.11, -5.104], [-7.693, 4.442, -5.104], [-1.923, 1.11, -5.104], [-3.846, 4.442, -5.104], [-3.846, -2.221, -5.104], [-5.77, -1.11, -4.318], [-7.693, 2.221, -4.318], [-3.846, 2.221, -4.318], [-5.77, 5.552, -4.318], [-7.693, -4.442, -4.318], [-1.923, 5.552, -4.318], [-1.923, -1.11, -4.318], [-5.77, -1.11, -1.963], [-7.693, 2.221, -1.963], [-3.846, 2.221, -1.963], [-5.77, 5.552, -1.963], [-7.693, -4.442, -1.963], [-1.923, 5.552, -1.963], [-1.923, -1.11, -1.963], [-3.846, 0.0, -1.178], [-5.77, 3.331, -1.178], [-1.923, 3.331, -1.178], [-3.846, 6.662, -1.178], [-5.77, -3.331, -1.178], [-7.693, 0.0, -1.178], [-1.923, 9.993, -1.178], [-3.846, 0.0, 1.178], [-5.77, 3.331, 1.178], [-1.923, 3.331, 1.178], [-3.846, 6.662, 1.178], [-5.77, -3.331, 1.178], [-7.693, 0.0, 1.178], [-1.923, 9.993, 1.178], [-1.923, 1.11, 1.963], [-3.846, 4.442, 1.963], [-7.693, -2.221, 1.963], [-1.923, 7.773, 1.963], [-3.846, -2.221, 1.963], [-5.77, 1.11, 1.963], [-7.693, 4.442, 1.963], [-1.923, 1.11, 4.318], [-3.846, 4.442, 4.318], [-7.693, -2.221, 4.318], [-1.923, 7.773, 4.318], [-3.846, -2.221, 4.318], [-5.77, 1.11, 4.318], [-7.693, 4.442, 4.318], [-7.693, -4.442, 5.104], [-1.923, 5.552, 5.104], [-5.77, -1.11, 5.104], [-7.693, 2.221, 5.104], [-1.923, -1.11, 5.104], [-3.846, 2.221, 5.104], [-5.77, 5.552, 5.104], [-5.743, -1.08, 7.442], [-7.687, -4.49, 7.442], [-1.974, 5.564, 7.441], [-7.683, 2.244, 7.469], [-5.762, 5.524, 7.47], [-3.885, 2.221, 7.471], [-1.931, -1.11, 7.506], [-5.772, -3.318, 8.125], [-7.715, -0.005, 8.126], [-1.919, 3.318, 8.119], [-9.603, 3.296, 8.341], [-3.837, 0.031, 8.343], [-3.889, 6.661, 8.34], [-5.78, 3.329, 8.389], [-5.784, -3.248, 10.428], [-7.76, -0.06, 10.428], [-1.85, 3.296, 10.419], [-9.51, 3.215, 10.737], [-3.815, 0.152, 10.741], [-4.007, 6.616, 10.737], [-7.699, -2.23, 11.271], [-5.785, 3.327, 10.83], [-1.968, 7.494, 11.476], [-1.682, 1.204, 11.47], [-4.055, -2.056, 11.482], [-3.682, 4.302, 11.439], [-7.678, 4.663, 11.464], [-5.98, 1.02, 11.465], [-7.702, -2.231, 13.031], [-1.907, 6.78, 13.142], [-1.093, 1.612, 13.124], [-4.699, -1.758, 13.135], [-3.055, 3.975, 13.1], [-5.797, -4.627, 13.139], [-6.573, 0.637, 13.125], [-5.78, 3.326, 13.527], [-8.646, 2.745, 13.51], [-3.846, 1.125, 13.524], [-4.84, 6.092, 13.53], [-1.94, -1.12, 13.556], [-1.311, 3.373, 14.35], [-7.952, -0.589, 14.361], [-6.132, -2.775, 14.355], [-3.133, 5.582, 14.438], [-7.162, -5.533, 14.457], [-4.104, 2.814, 14.458], [-6.176, 5.025, 14.454], [-5.146, -0.111, 14.473], [-7.052, 2.126, 14.483], [-2.222, 0.578, 14.534], [-3.273, -2.216, 14.587], [-2.253, 8.292, 14.514], [-4.535, 4.441, 15.904], [-5.417, 1.637, 15.792], [-7.414, 3.866, 15.814], [-1.555, 5.036, 15.811], [-7.413, -3.864, 15.76], [-6.44, -1.176, 15.934], [-2.576, 2.252, 15.979], [-8.342, 1.063, 15.967], [-4.567, -3.368, 15.973], [-3.535, 7.184, 15.828], [-3.516, -0.499, 15.893], [-0.661, -0.053, 15.956], [-2.859, 4.0, 17.211], [-2.001, -1.244, 17.256], [-4.74, 6.124, 17.248], [-5.868, 3.205, 17.24], [-6.654, 0.567, 17.23], [-3.983, 1.07, 17.267], [-4.768, -1.603, 17.244], [-5.907, -4.521, 17.209], [-8.621, 2.845, 17.268], [-2.037, 6.612, 17.244], [-7.772, -2.335, 17.153], [-0.886, 1.678, 17.209], [-1.347, 3.29, 18.646], [-2.244, 8.322, 18.591], [-3.266, 5.545, 18.781], [-4.149, 2.839, 18.522], [-5.157, -0.042, 18.777], [-2.243, 0.545, 18.471], [-3.27, -2.276, 18.737], [-6.128, 4.992, 18.469], [-7.136, 2.114, 18.718], [-8.017, -0.593, 18.463], [-6.097, -2.769, 18.502], [-7.117, -5.586, 18.772], [-4.631, 4.38, 20.014], [-3.452, -0.529, 20.031], [-4.596, -3.443, 19.996], [-7.3, 3.875, 19.976], [-8.424, 0.947, 20.027], [-5.417, 1.744, 20.0], [-6.543, -1.181, 19.995], [-7.364, -3.802, 19.986], [-0.781, -0.063, 20.028], [-3.516, 7.287, 20.082], [-1.553, 4.994, 19.995], [-2.666, 2.101, 19.972]]}, "structure_relaxed_in_r2scan": {"lattice_angstrom": [[-1.923, 9.993, 0.0], [-7.693, -6.662, 0.0], [0.275, 4.759, 37.23]], "species": ["N", "N", "N", "N", "N", "N", "N", "N", "N", "N", "N", "N", "Ta", "Ta", "Ta", "Ta", "Ta", "Ta", "Ta", "Ta", "Ta", "Ta", "Ta", "Ta", "N", "N", "N", "N", "N", "N", "N", "N", "N", "N", "N", "N", "Si", "Si", "Si", "Si", "Si", "Si", "Si", "Si", "Si", "Si", "Si", "Si", "Si", "Si", "Si", "Si", "Si", "Si", "Si", "Si", "Si", "Si", "Si", "Si", "Si", "Si", "Si", "Si", "Si", "Si", "Si", "Si", "Si", "Si", "Si", "Si", "Si", "Si", "Si", "Si", "Si", "Si", "Si", "Si", "Si", "Si", "Si", "Si", "Si", "Si", "Si", "Si", "Si", "Si", "Si", "Si", "Si", "Si", "Si", "Si", "Si", "Si", "Si", "Si", "Si", "Si", "Si", "Si", "Si", "Si", "Si", "Si", "Si", "Si", "Si", "Si", "Si", "Si", "Si", "Si", "Si", "Si", "Si", "Si", "Si", "Si", "Si", "Si", "Si", "Si", "Si", "Si", "Si", "Si", "Si", "Si", "Si", "Si", "Si", "Si", "Si", "Si", "Si", "Si", "Si", "Si", "Si", "Si", "Si", "Si", "Si", "Si", "N", "N", "N", "N", "N", "N", "N", "N", "N", "N", "N", "N", "Ta", "Ta", "Ta", "Ta", "Ta", "Ta", "Ta", "Ta", "Ta", "Ta", "Ta", "Ta", "N", "N", "N", "N", "N", "N", "N", "N", "N", "N", "N", "N", "Ta", "Ta", "Ta", "Ta", "Ta", "Ta", "Ta", "Ta", "Ta", "Ta", "Ta", "Ta", "N", "N", "N", "N", "N", "N", "N", "N", "N", "N", "N", "N", "Ta", "Ta", "Ta", "Ta", "Ta", "Ta", "Ta", "Ta", "Ta", "Ta", "Ta", "Ta"], "cartesian_positions_angstrom": [[-8.031, 0.586, -15.789], [-3.211, 6.745, -16.0], [-2.304, 9.531, -15.771], [-3.211, -1.0, -15.912], [-7.008, 3.434, -15.874], [-1.315, 4.475, -15.894], [-2.328, 1.686, -15.704], [-5.134, 1.222, -15.979], [-4.248, 3.888, -15.772], [-7.077, -4.365, -15.887], [-6.158, -1.624, -15.764], [-6.104, 6.16, -15.752], [-1.711, 6.114, -14.51], [-8.31, 2.245, -14.527], [-3.593, 8.332, -14.532], [-7.478, -2.746, -14.418], [-0.812, 1.092, -14.353], [-4.538, -2.034, -14.423], [-7.296, 5.03, -14.398], [-4.363, 5.543, -14.46], [-6.347, 0.134, -14.441], [-3.718, 0.605, -14.355], [-2.672, 3.318, -14.316], [-5.382, 2.731, -14.347], [-1.953, 7.824, -13.531], [-7.75, -1.082, -13.512], [-8.661, 3.956, -13.53], [-4.871, 7.264, -13.496], [-5.822, -3.298, -13.498], [-5.777, 4.663, -13.141], [-0.795, 2.7, -13.107], [-5.061, -0.662, -13.022], [-2.72, 5.056, -13.085], [-6.903, 1.815, -13.127], [-1.949, -0.109, -13.153], [-3.854, 2.236, -12.966], [-7.87, -4.302, -11.415], [-5.79, 5.338, -11.449], [-5.6, -1.032, -11.366], [-2.144, 5.451, -11.417], [-1.903, -0.857, -11.467], [-7.501, 2.087, -11.437], [-5.774, -3.342, -10.84], [-3.845, 2.222, -11.213], [-3.958, 6.77, -10.754], [-9.48, 3.382, -10.748], [-7.742, -0.138, -10.73], [-1.998, 3.358, -10.392], [-3.786, 0.048, -10.41], [-5.755, 3.262, -10.417], [-5.764, -3.345, -8.384], [-3.864, 6.701, -8.343], [-7.712, -0.03, -8.33], [-9.584, 3.329, -8.338], [-1.923, 3.345, -8.097], [-3.821, -0.002, -8.111], [-5.772, 3.323, -8.116], [-1.92, 7.773, -7.502], [-7.71, 4.463, -7.464], [-3.863, -2.254, -7.465], [-7.647, -2.222, -7.466], [-3.853, 4.492, -7.444], [-1.875, 1.097, -7.436], [-5.797, 1.081, -7.444], [-7.693, -2.221, -5.104], [-1.923, 7.773, -5.104], [-5.77, 1.11, -5.104], [-7.693, 4.442, -5.104], [-1.923, 1.11, -5.104], [-3.846, 4.442, -5.104], [-3.846, -2.221, -5.104], [-5.77, -1.11, -4.318], [-7.693, 2.221, -4.318], [-3.846, 2.221, -4.318], [-5.77, 5.552, -4.318], [-7.693, -4.442, -4.318], [-1.923, 5.552, -4.318], [-1.923, -1.11, -4.318], [-5.77, -1.11, -1.963], [-7.693, 2.221, -1.963], [-3.846, 2.221, -1.963], [-5.77, 5.552, -1.963], [-7.693, -4.442, -1.963], [-1.923, 5.552, -1.963], [-1.923, -1.11, -1.963], [-3.846, 0.0, -1.178], [-5.77, 3.331, -1.178], [-1.923, 3.331, -1.178], [-3.846, 6.662, -1.178], [-5.77, -3.331, -1.178], [-7.693, 0.0, -1.178], [-1.923, 9.993, -1.178], [-3.846, 0.0, 1.178], [-5.77, 3.331, 1.178], [-1.923, 3.331, 1.178], [-3.846, 6.662, 1.178], [-5.77, -3.331, 1.178], [-7.693, 0.0, 1.178], [-1.923, 9.993, 1.178], [-1.923, 1.11, 1.963], [-3.846, 4.442, 1.963], [-7.693, -2.221, 1.963], [-1.923, 7.773, 1.963], [-3.846, -2.221, 1.963], [-5.77, 1.11, 1.963], [-7.693, 4.442, 1.963], [-1.923, 1.11, 4.318], [-3.846, 4.442, 4.318], [-7.693, -2.221, 4.318], [-1.923, 7.773, 4.318], [-3.846, -2.221, 4.318], [-5.77, 1.11, 4.318], [-7.693, 4.442, 4.318], [-7.693, -4.442, 5.104], [-1.923, 5.552, 5.104], [-5.77, -1.11, 5.104], [-7.693, 2.221, 5.104], [-1.923, -1.11, 5.104], [-3.846, 2.221, 5.104], [-5.77, 5.552, 5.104], [-5.74, -1.08, 7.446], [-7.689, -4.492, 7.443], [-1.974, 5.573, 7.438], [-7.673, 2.248, 7.466], [-5.755, 5.525, 7.467], [-3.884, 2.22, 7.465], [-1.918, -1.111, 7.501], [-5.768, -3.323, 8.112], [-7.716, -0.002, 8.117], [-1.92, 3.325, 8.102], [-9.592, 3.292, 8.34], [-3.822, 0.026, 8.328], [-3.884, 6.666, 8.342], [-5.771, 3.336, 8.383], [-5.788, -3.264, 10.411], [-7.756, -0.051, 10.418], [-1.849, 3.303, 10.398], [-9.504, 3.215, 10.754], [-3.8, 0.137, 10.728], [-3.985, 6.607, 10.753], [-7.694, -2.226, 11.22], [-5.777, 3.342, 10.842], [-1.948, 7.512, 11.48], [-1.702, 1.208, 11.424], [-4.042, -2.09, 11.427], [-3.678, 4.298, 11.414], [-7.681, 4.657, 11.451], [-5.943, 1.029, 11.374], [-7.688, -2.24, 12.975], [-1.903, 6.765, 13.168], [-1.131, 1.604, 13.095], [-4.638, -1.817, 13.111], [-3.064, 3.963, 13.102], [-5.771, -4.667, 13.145], [-6.486, 0.663, 13.029], [-5.727, 3.296, 13.507], [-8.608, 2.727, 13.515], [-3.797, 1.084, 13.521], [-4.808, 6.036, 13.54], [-1.898, -1.16, 13.543], [-1.185, 3.352, 14.323], [-7.829, -0.61, 14.364], [-6.148, -2.725, 14.357], [-3.048, 5.553, 14.375], [-7.179, -5.537, 14.468], [-4.066, 2.751, 14.425], [-6.175, 4.964, 14.406], [-5.197, -0.144, 14.445], [-7.006, 2.032, 14.431], [-2.148, 0.55, 14.516], [-3.25, -2.244, 14.525], [-2.188, 8.311, 14.54], [-4.472, 4.365, 15.897], [-5.389, 1.62, 15.77], [-7.368, 3.832, 15.761], [-1.521, 4.978, 15.722], [-7.302, -3.887, 15.776], [-6.416, -1.22, 15.991], [-2.539, 2.186, 15.904], [-8.337, 0.998, 15.922], [-4.537, -3.436, 15.886], [-3.479, 7.125, 15.78], [-3.511, -0.586, 15.799], [-0.641, -0.082, 16.0], [-2.799, 3.894, 17.259], [-2.018, -1.329, 17.223], [-4.692, 6.082, 17.242], [-5.884, 3.166, 17.222], [-6.656, 0.588, 17.262], [-3.98, 0.906, 17.2], [-4.696, -1.708, 17.272], [-5.863, -4.632, 17.247], [-8.533, 2.797, 17.27], [-2.032, 6.467, 17.237], [-7.817, -2.399, 17.184], [-0.839, 1.672, 17.273], [-1.357, 3.184, 18.759], [-2.222, 8.237, 18.482], [-3.284, 5.407, 18.773], [-4.153, 2.68, 18.449], [-5.207, -0.156, 18.744], [-2.232, 0.469, 18.439], [-3.241, -2.385, 18.771], [-6.066, 4.916, 18.496], [-7.122, 2.08, 18.79], [-7.988, -0.65, 18.47], [-6.107, -2.848, 18.469], [-7.119, -5.704, 18.801], [-4.616, 4.172, 19.979], [-3.487, -0.602, 19.993], [-4.653, -3.526, 19.966], [-7.295, 3.855, 20.039], [-8.473, 0.863, 19.982], [-5.39, 1.592, 20.015], [-6.577, -1.322, 19.999], [-7.33, -3.903, 20.017], [-0.817, -0.246, 19.966], [-3.454, 7.154, 20.057], [-1.548, 4.955, 20.007], [-2.741, 1.963, 19.969]]}}], "notes_on_the_results": {"notes": ["the relaxation of cell 3 stopped before it had settled, so those values aren't a fully relaxed interface's", "at this strain the contact's ideal crystal is unstable, and distorts in the cell as it does in the bulk; the interface energy is rough, since a thin film needn't distort just as that bulk does, and each 0.03 eV an atom between them is worth about 0.3 J/m², or 53% of the interface energy", "at hole barriers under 0.25 eV the Fermi level is inside r²SCAN's own valence band, whose holes may hold the barrier up", "the search could add or remove atoms at the chemical potentials given, as if from a reservoir, and the interface energy includes what that gained; had the two crystals been their only source, with pure elements left over, the same cells would give 1.58 J/m², or less if those elements reacted in turn"]}, "run_times": ["structure search with the learned potential PET-MAD, 4 runs (119 to 244 atoms): 408 to 782 s each on 16 vCPUs (AMD EPYC, Intel Xeon).", "r²SCAN relaxation in our DFT code, 3 runs (125 to 244 atoms): 116 to 912 s each on 16 vCPUs (AMD EPYC, Intel Xeon).", "r²SCAN single point in our DFT code (125 atoms): 234 s on 16 vCPUs (AMD EPYC).", "r²SCAN single point in our DFT code (244 atoms): 259 s on 60 vCPUs (AMD EPYC).", "r²SCAN single point in our DFT code (220 atoms): 253 s on 16 vCPUs (AMD EPYC).", "r²SCAN single points of the bulk references in our DFT code (2 atoms): 4 s on 16 vCPUs (AMD EPYC).", "relaxation of the strained bulk contact with the learned potential PET-MAD, 3 runs (2 atoms): 17 to 20 s each on 4 vCPUs (Intel Xeon).", "relaxations of a shaken bulk supercell with the learned potential PET-MAD, 3 runs (56 to 96 atoms): 42 to 95 s each on 16 vCPUs (AMD EPYC).", "r²SCAN relaxation of a bulk supercell of the contact in our DFT code, 3 runs (56 to 96 atoms): 209 to 823 s each on 16 vCPUs (AMD EPYC, Intel Xeon).", "r²SCAN single point of a bulk supercell of the contact in our DFT code, 6 runs (56 to 96 atoms): 55 to 346 s each on 16 vCPUs (Intel Xeon)."]}